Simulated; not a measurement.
{"material": "Ca(001) on Nb-ended NbB₂(0001) (aluminium diboride structure)", "family": "metal films on borides", "design": {"metal": "Ca(001)", "substrate": "NbB2(0001):Nb"}, "interface": "Ca(001) on Nb-ended NbB₂(0001) (aluminium diboride structure)", "metal_structure": "fcc", "model": "A clean film on a clean face, at 0 K. It is strained to a common cell with at least six of its atoms to a layer, and never to a smaller one or a multiple of that, even where the two lattices match, so it usually meets the face at many different sites. The work of adhesion is the work to part them, or twice the metal's surface energy if that is less. The contact angle follows from it by the Young–Dupré equation.", "method": "r²SCAN+rVV10 with PAW at 450 eV, in the DFT code. The learned potential PET-MAD searched for the face's reconstruction and the film's placing, and DFT relaxed the lowest that it found, with the ceramic's lower half held and the film's outer layers rigid. There is no dipole correction. Each material's crystal and surface energy, and an insulator's band edges, were calculated once beforehand, and aren't among this design's timed runs.", "check_against_measurements": {"summary": "The work of adhesion was compared with published wetting, mostly read at second hand (Samsonov 1973, Passerone 2006 and 2007, and others). Nearly all is of liquid drops, whose works were divided by 0.78, the median ratio of the liquids' measured tensions to the calculated surface energies. On 18 pairs, changes were 1.21 J/m² off, against 1.36 for predicting none. All 18 were calculated to wet fully, though 13 were measured at over 90°, perhaps on oxidised faces. Each value is then twice the metal's surface energy, whatever the substrate. With one disputed pair, Cu on TiB₂, the method is no better than predicting no change. The height is unchecked. Those pairs are all on TiB₂, ZrB₂ and HfB₂, so the other borides are unchecked, as are films of Sb, Bi and compounds.", "properties": {"work of adhesion": {"bar": "missed, with an error in a change of 1.21 J/m² where at most 0.45 was allowed, and 55% of signs right where 80% were needed", "least_change_taken_as_resolved": "1.3 J/m²"}}}, "work_of_adhesion_J_per_m2": 1.1, "work_to_part_J_per_m2": 2.11, "work_to_part_before_sides_relax_J_per_m2": 2.16, "work_to_part_by_PET_MAD_J_per_m2": 1.76, "given_back_as_sides_relax_J_per_m2": {"film": 0.03, "ceramic": 0.02}, "contact_angle_degrees": 0, "metal_surface_energy_J_per_m2": 0.55, "ceramic_surface_energy_mean_of_both_faces_J_per_m2": 3.32, "first_layer_above_highest_ceramic_atom_angstrom": 2.83, "first_layer_to_nearest_ceramic_atom": {"Ca–B": {"least_angstrom": 4.38, "mean_angstrom": 4.41, "film_atoms": 6, "film_atoms_near_the_least": 6, "near_means_within_angstrom": 0.35}, "Ca–Nb": {"least_angstrom": 3.15, "mean_angstrom": 3.19, "film_atoms": 6, "film_atoms_near_the_least": 6, "near_means_within_angstrom": 0.35}}, "in_the_top_angstrom_of_a_cell_of_the_bare_face": "1 Nb", "area_angstrom2": 91.5, "film_principal_strains": [0.0515, -0.0574], "angle_as_laid_between_film_shortest_in_plane_bond_and_face_shortest_repeat_degrees": 13.9, "k_mesh": [3, 3, 1], "structure_relaxed_by_PET_MAD": {"cell_angstrom": [[-7.749, -2.684, 0.0], [3.1, -10.738, 0.0], [0.0, 0.0, 30.579]], "elements": ["B", "B", "B", "B", "B", "B", "B", "B", "B", "B", "B", "B", "B", "B", "B", "B", "B", "B", "B", "B", "B", "B", "Nb", "Nb", "Nb", "Nb", "Nb", "Nb", "Nb", "Nb", "Nb", "Nb", "Nb", "B", "B", "B", "B", "B", "B", "B", "B", "B", "B", "B", "B", "B", "B", "B", "B", "B", "B", "B", "B", "B", "B", "Nb", "Nb", "Nb", "Nb", "Nb", "Nb", "Nb", "Nb", "Nb", "Nb", "Nb", "B", "B", "B", "B", "B", "B", "B", "B", "B", "B", "B", "B", "B", "B", "B", "B", "B", "B", "B", "B", "B", "B", "Nb", "Nb", "Nb", "Nb", "Nb", "Nb", "Nb", "Nb", "Nb", "Nb", "Nb", "Ca", "Ca", "Ca", "Ca", "Ca", "Ca", "Ca", "Ca", "Ca", "Ca", "Ca", "Ca", "Ca", "Ca", "Ca", "Ca", "Ca", "Ca", "Ca", "Ca", "Ca", "Ca", "Ca", "Ca"], "positions_angstrom": [[-3.1, -8.948, 5.5], [-4.65, -6.264, 5.5], [-6.2, -3.58, 5.5], [-0.0, -8.948, 5.5], [-1.55, -6.264, 5.5], [-3.1, -3.58, 5.5], [-1.55, -11.633, 5.5], [1.55, -6.264, 5.5], [-0.0, -3.58, 5.5], [-1.55, -0.895, 5.5], [-4.65, -11.633, 5.5], [-1.55, -9.843, 5.5], [-3.1, -7.159, 5.5], [-4.65, -4.474, 5.5], [1.55, -9.843, 5.5], [0.0, -7.159, 5.5], [-1.55, -4.474, 5.5], [-3.1, -1.79, 5.5], [-4.65, -9.843, 5.5], [-6.199, -7.159, 5.5], [0.0, -1.79, 5.5], [-3.1, -12.528, 5.5], [-3.1, -10.738, 7.157], [-4.65, -8.054, 7.157], [-6.199, -5.369, 7.157], [0.0, -10.738, 7.157], [-1.55, -8.054, 7.157], [-3.1, -5.369, 7.157], [-4.65, -2.685, 7.157], [1.55, -8.054, 7.157], [0.0, -5.369, 7.157], [-1.55, -2.685, 7.157], [-0.0, -0.0, 7.157], [-3.1, -8.948, 8.788], [-4.65, -6.264, 8.788], [-6.199, -3.579, 8.788], [0.0, -8.948, 8.788], [-1.55, -6.264, 8.788], [-3.1, -3.579, 8.788], [-1.55, -11.633, 8.788], [1.55, -6.264, 8.788], [0.0, -3.579, 8.788], [-1.55, -0.895, 8.788], [-4.65, -11.633, 8.788], [-1.55, -9.843, 8.788], [-3.1, -7.158, 8.788], [-4.65, -4.474, 8.788], [1.55, -9.843, 8.788], [0.0, -7.158, 8.788], [-1.55, -4.474, 8.788], [-3.1, -1.79, 8.788], [-4.65, -9.843, 8.788], [-6.199, -7.158, 8.788], [0.0, -1.79, 8.788], [-3.1, -12.527, 8.788], [-3.099, -10.737, 10.455], [-4.65, -8.05, 10.462], [-6.2, -5.365, 10.463], [0.0, -10.733, 10.465], [-1.549, -8.05, 10.462], [-3.097, -5.367, 10.462], [-4.647, -2.685, 10.462], [1.552, -8.054, 10.464], [-0.001, -5.37, 10.459], [-1.55, -2.681, 10.457], [0.002, 0.004, 10.461], [-3.105, -8.945, 12.126], [-4.648, -6.254, 12.134], [-6.194, -3.577, 12.136], [0.004, -8.944, 12.144], [-1.549, -6.264, 12.14], [-3.096, -3.585, 12.133], [-1.55, -11.636, 12.132], [1.548, -6.271, 12.131], [-0.006, -3.58, 12.126], [-1.552, -0.884, 12.135], [-4.648, -11.636, 12.134], [-1.552, -9.839, 12.121], [-3.1, -7.152, 12.134], [-4.643, -4.476, 12.142], [1.552, -9.841, 12.148], [0.005, -7.164, 12.149], [-1.551, -4.477, 12.141], [-3.101, -1.786, 12.125], [-4.652, -9.844, 12.13], [-6.205, -7.156, 12.117], [-0.002, -1.782, 12.123], [-3.093, -12.53, 12.142], [-3.098, -10.727, 13.684], [-4.675, -8.03, 13.662], [-6.226, -5.37, 13.665], [-0.033, -10.726, 13.681], [-1.566, -8.063, 13.686], [-3.082, -5.383, 13.72], [-4.618, -2.706, 13.698], [1.588, -8.07, 13.712], [0.008, -5.374, 13.694], [-1.552, -2.658, 13.669], [0.017, -0.006, 13.703], [0.029, -7.518, 16.484], [-1.077, -4.008, 16.485], [1.254, -11.115, 16.496], [-3.762, -8.894, 16.481], [-4.941, -5.305, 16.504], [-2.72, -12.403, 16.476], [-1.325, -9.971, 19.483], [-2.436, -6.411, 19.485], [-3.433, -2.822, 19.492], [2.55, -8.628, 19.481], [1.442, -5.071, 19.48], [0.448, -1.478, 19.505], [0.056, -7.514, 22.305], [-0.978, -3.935, 22.305], [1.089, -11.094, 22.305], [-3.819, -8.857, 22.305], [-4.852, -5.277, 22.305], [-2.786, -12.436, 22.305], [-1.365, -9.975, 25.079], [-2.398, -6.396, 25.079], [-3.432, -2.817, 25.079], [2.51, -8.633, 25.079], [1.476, -5.054, 25.079], [0.443, -1.474, 25.079]]}, "structure_relaxed_by_DFT": {"cell_angstrom": [[-7.749, -2.684, 0.0], [3.1, -10.738, 0.0], [0.0, 0.0, 30.579]], "elements": ["B", "B", "B", "B", "B", "B", "B", "B", "B", "B", "B", "B", "B", "B", "B", "B", "B", "B", "B", "B", "B", "B", "Nb", "Nb", "Nb", "Nb", "Nb", "Nb", "Nb", "Nb", "Nb", "Nb", "Nb", "B", "B", "B", "B", "B", "B", "B", "B", "B", "B", "B", "B", "B", "B", "B", "B", "B", "B", "B", "B", "B", "B", "Nb", "Nb", "Nb", "Nb", "Nb", "Nb", "Nb", "Nb", "Nb", "Nb", "Nb", "B", "B", "B", "B", "B", "B", "B", "B", "B", "B", "B", "B", "B", "B", "B", "B", "B", "B", "B", "B", "B", "B", "Nb", "Nb", "Nb", "Nb", "Nb", "Nb", "Nb", "Nb", "Nb", "Nb", "Nb", "Ca", "Ca", "Ca", "Ca", "Ca", "Ca", "Ca", "Ca", "Ca", "Ca", "Ca", "Ca", "Ca", "Ca", "Ca", "Ca", "Ca", "Ca", "Ca", "Ca", "Ca", "Ca", "Ca", "Ca"], "positions_angstrom": [[-3.1, -8.948, 5.5], [-4.65, -6.264, 5.5], [-6.2, -3.58, 5.5], [-0.0, -8.948, 5.5], [-1.55, -6.264, 5.5], [-3.1, -3.58, 5.5], [-1.55, -11.633, 5.5], [1.55, -6.264, 5.5], [-0.0, -3.58, 5.5], [-1.55, -0.895, 5.5], [-4.65, -11.633, 5.5], [-1.55, -9.843, 5.5], [-3.1, -7.159, 5.5], [-4.65, -4.474, 5.5], [1.55, -9.843, 5.5], [0.0, -7.159, 5.5], [-1.55, -4.474, 5.5], [-3.1, -1.79, 5.5], [-4.65, -9.843, 5.5], [-6.199, -7.159, 5.5], [0.0, -1.79, 5.5], [-3.1, -12.528, 5.5], [-3.1, -10.738, 7.157], [-4.65, -8.054, 7.157], [-6.199, -5.369, 7.157], [0.0, -10.738, 7.157], [-1.55, -8.054, 7.157], [-3.1, -5.369, 7.157], [-4.65, -2.685, 7.157], [1.55, -8.054, 7.157], [0.0, -5.369, 7.157], [-1.55, -2.685, 7.157], [0.0, -0.0, 7.157], [-3.1, -8.948, 8.788], [-4.65, -6.264, 8.788], [-6.199, -3.579, 8.788], [0.0, -8.948, 8.788], [-1.55, -6.264, 8.788], [-3.1, -3.579, 8.788], [-1.55, -11.633, 8.788], [1.55, -6.264, 8.788], [0.0, -3.579, 8.788], [-1.55, -0.895, 8.788], [-4.65, -11.633, 8.788], [-1.55, -9.843, 8.788], [-3.1, -7.158, 8.788], [-4.65, -4.474, 8.788], [1.55, -9.843, 8.788], [0.0, -7.158, 8.788], [-1.55, -4.474, 8.788], [-3.1, -1.79, 8.788], [-4.65, -9.843, 8.788], [-6.199, -7.158, 8.788], [0.0, -1.79, 8.788], [-3.1, -12.527, 8.788], [-3.1, -10.737, 10.448], [-4.648, -8.051, 10.449], [-6.198, -5.367, 10.449], [0.001, -10.735, 10.449], [-1.549, -8.051, 10.451], [-3.101, -5.368, 10.451], [-4.651, -2.684, 10.45], [1.547, -8.052, 10.452], [-0.002, -5.37, 10.45], [-1.55, -2.683, 10.447], [-0.001, 0.001, 10.45], [-3.102, -8.941, 12.125], [-4.65, -6.254, 12.128], [-6.198, -3.577, 12.126], [-0.001, -8.94, 12.132], [-1.547, -6.266, 12.132], [-3.098, -3.586, 12.116], [-1.555, -11.634, 12.114], [1.546, -6.268, 12.116], [-0.006, -3.578, 12.118], [-1.553, -0.884, 12.125], [-4.648, -11.637, 12.12], [-1.554, -9.834, 12.114], [-3.099, -7.152, 12.127], [-4.647, -4.476, 12.13], [1.551, -9.841, 12.129], [0.0, -7.162, 12.138], [-1.549, -4.477, 12.127], [-3.102, -1.786, 12.108], [-4.649, -9.842, 12.116], [-6.204, -7.152, 12.107], [-0.004, -1.78, 12.115], [-3.098, -12.531, 12.128], [-3.1, -10.733, 13.631], [-4.68, -8.038, 13.619], [-6.234, -5.361, 13.629], [-0.035, -10.727, 13.624], [-1.567, -8.054, 13.662], [-3.078, -5.375, 13.666], [-4.618, -2.693, 13.637], [1.585, -8.064, 13.651], [0.024, -5.365, 13.648], [-1.566, -2.667, 13.621], [0.008, -0.003, 13.664], [0.119, -7.526, 16.5], [-1.033, -4.006, 16.49], [1.226, -11.104, 16.495], [-3.747, -8.928, 16.491], [-4.875, -5.386, 16.499], [-2.673, -12.482, 16.491], [-1.298, -9.992, 19.43], [-2.388, -6.432, 19.431], [-3.4, -2.848, 19.444], [2.581, -8.654, 19.434], [1.484, -5.091, 19.439], [0.475, -1.502, 19.439], [0.085, -7.528, 22.232], [-0.948, -3.949, 22.232], [1.118, -11.107, 22.232], [-3.79, -8.87, 22.232], [-4.823, -5.291, 22.232], [-2.757, -12.45, 22.232], [-1.336, -9.989, 25.006], [-2.369, -6.41, 25.006], [-3.402, -2.83, 25.006], [2.539, -8.647, 25.006], [1.506, -5.068, 25.006], [0.472, -1.488, 25.006]]}, "work_of_adhesion_is_capped": "The calculated work to part is larger than the metal's own work of cohesion, so the work of adhesion is the latter. The work to part is the interface's, and a margin of under about 0.1 J/m² doesn't settle which would break first.", "run_times": ["search of a film's placings with PET-MAD (123 atoms): 56 s on 16 vCPUs (Intel Xeon).", "r²SCAN+rVV10 relaxation of a slab, 5 runs (24 to 123 atoms): 35 to 233 s each on 16 vCPUs (Intel Xeon)."]}